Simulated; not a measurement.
{"material": "amorphous SiO₂/largely crystalline HfO₂ with an oxide layer of 50% Al and 50% Ho, at 10.9×10¹⁴ cations/cm²", "family": "thinner and thicker dipole layers between amorphous silica and largely crystalline hafnia", "design": {"dopant": "Al", "codopant": "Ho", "share": 50, "cations": 12}, "added_cations_1e14_per_cm2": {"Al": 5.44, "Ho": 5.44}, "method": "Learned potentials made this structure. NEP89 quenched the two films, and PET-MAD relaxed them, and then, with every mass set to 25 u, melted the middle of the stack at 5000 K, held it at 3200 K for 4.5 ps, cooled it to 1400 K in 9 ps and then to 100 K, and relaxed it. r²SCAN in our DFT code at 500 eV (PAW, Γ point, dipole correction) then relaxed it for up to 12 steps, towards 0.12 eV/Å. Atoms tagged 0 stayed where the potentials put them, and those tagged 2 moved as one body. The undoped stacks' and crystalline oxides' values were calculated beforehand in our DFT code, with the same PAW files. A threshold shift is the vacuum step of a blank, which is the same stack with a layer of HfO₂, less this stack's. The learned potential is poor for open 4f shells, so it melted Y in place of Ho, and only the DFT relaxation tells the two apart. There Ho is trivalent, with its 4f electrons held in the core, so their levels are left out of the gap. The blank's layer has as many cations as this one. What HSE06 adds to the blank is taken from a blank with eight. No cell was tested for whether bonds still join the silica to the hafnia.", "check_against_measurements": "At this dose the method failed its check. With La, Al and Y, mean shifts from the blank were 0.37 V off, where predicting no shift gives 0.29, though the three came out in the measured order. From the stack with no layer, which wasn't the check's zero, they were 0.20 V off. The measured values were interpolated or scaled from other doses, and the other elements and quantities are unchecked at this one. Measured with Al alone, in other stacks: +40 mV for each 10¹⁴/cm² (Suarez-Segovia et al., IEEE Electron Device Letters), and +0.12 V for 0.56 nm of its oxide (Zheng et al., IEEE Transactions on Electron Devices, 2022). No measured shift was compared for Ho.", "limits": "There is no silicon channel, gate metal or fixed charge, and the layer was put at the interface by hand. The potentials have no explicit long-range electrostatics. PET-MAD's energies favour large dipoles more than r²SCAN's do, so it probably exaggerates differences between layers. The slab's free faces can set its gap. The melt's height is fixed by an assumed volume for each oxide, which the added thickness mostly repeats.", "note": "This is one small glass. Its step scatters from glass to glass by 0.6 to 1.2 V, depending on the layer, so only the mean of many is a prediction. A state's shares are as our DFT code divides it among the atoms, and another division would give other shares.", "caution": "Some of these results are doubtful; see the notes after them.", "zero_of_the_shifts": "The blank only adds HfO₂ to HfO₂, which should shift nothing, yet its vacuum step lies 0.41 ± 0.05 V from that of the stack with no layer, for an unknown cause. So the zero of these shifts is unsure by about that much, and those from the blank were mostly more negative than the measured ones. This layer's mean shift is negative from the blank and positive from the stack with no layer, so the calculation doesn't show which way it moves a threshold.", "threshold_shift_of_all_cells_V": {"mean": -0.282, "standard_error": 0.087, "cells": 128, "mean_from_the_stack_with_no_layer": 0.128}, "r2SCAN": {"vacuum_step_hafnia_less_silica_eV": -1.301, "slab_gap_eV": 4.144, "highest_filled_state_shares": {"O": 0.95, "Si": 0.0, "Hf": 0.04, "Ho": 0.0, "Al": 0.01}, "lowest_empty_state_shares": {"O": 0.4, "Si": 0.0, "Hf": 0.6, "Ho": 0.0, "Al": 0.0}, "threshold_shift_V": -0.569, "largest_force_left_eV_per_angstrom": 0.107, "dopants": {"Al": {"effective_coordination_number": 4.02, "oxygen_bond_angstrom": 1.788, "share_of_its_oxygens_on_Si": 0.29, "share_of_its_oxygens_on_Hf": 0.35}, "Ho": {"effective_coordination_number": 5.72, "oxygen_bond_angstrom": 2.261, "share_of_its_oxygens_on_Si": 0.5, "share_of_its_oxygens_on_Hf": 0.39}}, "Si_O_Si_bridges": 41, "oxygens_on_one_Si": 14, "O_O_bonds": 0}, "structure_from_the_learned_potentials": {"cell_angstrom": [10.5, 10.5, 30.0], "elements": "O Si Si O Si Si O O O O O O O O Si Si O Si O O Si O Si O O O O O O O O O Si Si Si Si O Si O O O O O O O O O Si Si Si O O Si O Si Si Si O O Si O Si O O O O O O O O Si O O O O Hf O Hf Hf O O Hf O O Hf O O O O O O O O O Hf O O O O Hf Hf O Hf Hf Hf O O Hf O Hf O O Hf Hf Hf O Hf O Hf Hf O Hf O O O O O O O O O O O O Hf O O Hf O O Hf Hf O O O O Ho Al O O O O O Al O Al O Ho Ho O O O Al Al Ho O O Al Ho Ho O O O O", "tags": "001111010100100111101010100001111000001110011111100001000101111000001001212112212111211222221112121212211222212222211212111111122121111222211212111111111111111111111111111111", "positions_angstrom": [[3.792, 8.636, 7.781], [7.759, 6.128, 6.048], [9.751, 1.11, 9.536], [6.178, 0.434, 10.39], [10.498, 8.777, 9.071], [1.562, 10.387, 11.009], [2.529, 9.743, 5.852], [4.044, 5.116, 9.965], [0.84, 8.974, 7.656], [9.726, 7.33, 9.212], [9.82, 1.981, 8.184], [0.315, 0.647, 6.164], [0.57, 1.058, 10.493], [5.934, 2.507, 5.758], [5.158, 8.145, 8.523], [0.912, 2.455, 15.163], [9.039, 5.709, 13.226], [3.147, 1.376, 9.155], [4.056, 3.539, 12.089], [5.305, 6.587, 8.14], [0.602, 10.241, 13.836], [7.894, 6.068, 7.659], [1.328, 7.767, 15.621], [7.062, 10.428, 5.712], [6.482, 2.999, 9.846], [6.581, 5.103, 5.6], [7.075, 1.338, 7.91], [5.059, 8.904, 5.475], [7.426, 7.683, 5.639], [5.104, 8.547, 10.083], [5.005, 9.868, 12.537], [4.412, 1.75, 17.082], [7.957, 3.407, 10.453], [0.003, 4.905, 6.187], [1.467, 10.311, 6.937], [2.9, 5.617, 5.981], [6.392, 8.9, 7.78], [5.436, 4.038, 6.066], [9.782, 6.742, 19.477], [0.677, 6.728, 14.551], [8.709, 1.97, 10.378], [0.161, 3.307, 6.034], [8.515, 2.015, 5.861], [7.944, 3.607, 12.045], [1.034, 8.982, 10.354], [1.803, 10.481, 12.643], [2.833, 2.832, 9.786], [7.786, 4.681, 13.234], [6.104, 1.532, 9.191], [7.073, 1.446, 6.292], [10.377, 5.223, 7.786], [4.625, 1.343, 8.49], [3.629, 8.592, 6.146], [8.642, 4.756, 9.761], [6.535, 8.962, 6.141], [9.963, 1.967, 6.564], [4.356, 5.309, 8.405], [1.836, 4.719, 11.501], [9.2, 5.596, 5.466], [3.125, 4.074, 10.825], [3.038, 0.344, 10.447], [5.899, 9.508, 11.171], [9.445, 10.034, 9.186], [1.372, 5.433, 5.513], [4.016, 4.548, 5.394], [2.956, 5.472, 7.607], [5.168, 4.098, 7.681], [2.117, 0.875, 8.011], [1.217, 9.38, 15.127], [3.246, 7.139, 5.574], [9.157, 5.873, 8.639], [0.168, 1.194, 14.395], [4.249, 7.383, 24.606], [7.6, 6.499, 17.415], [0.752, 10.197, 24.561], [6.012, 10.318, 20.524], [9.531, 9.254, 18.914], [0.751, 3.578, 23.071], [4.252, 8.829, 23.084], [9.26, 3.97, 18.757], [6.003, 4.992, 22.589], [2.685, 5.114, 20.391], [2.745, 3.872, 18.854], [3.724, 5.453, 14.271], [4.25, 3.577, 23.073], [2.547, 1.289, 18.846], [9.376, 1.381, 18.801], [6.003, 10.242, 22.599], [0.75, 4.943, 24.546], [7.749, 10.197, 24.56], [7.753, 4.944, 24.546], [2.501, 4.991, 22.59], [7.707, 3.754, 20.886], [6.547, 10.036, 15.114], [2.448, 0.008, 20.487], [7.748, 2.139, 24.602], [7.88, 9.09, 20.936], [7.748, 7.384, 24.604], [0.798, 9.059, 20.9], [6.0, 6.239, 24.176], [7.914, 7.97, 19.013], [4.249, 2.137, 24.604], [0.751, 8.831, 23.086], [6.026, 0.418, 16.937], [7.778, 2.476, 19.046], [2.502, 2.462, 22.789], [9.501, 7.716, 22.794], [7.751, 8.83, 23.085], [9.5, 10.243, 22.604], [5.969, 5.102, 20.569], [6.0, 7.716, 22.793], [2.5, 10.244, 22.601], [9.5, 6.238, 24.176], [9.499, 0.996, 24.185], [2.5, 6.239, 24.176], [0.733, 1.175, 20.648], [9.311, 5.082, 20.408], [0.751, 2.139, 24.6], [9.486, 0.078, 20.469], [6.0, 0.992, 24.183], [5.378, 2.85, 14.23], [0.692, 8.049, 18.987], [1.226, 1.947, 16.66], [4.754, 6.649, 17.521], [0.742, 4.254, 20.751], [6.037, 4.147, 18.734], [4.286, 1.08, 20.611], [9.5, 2.464, 22.79], [4.255, 10.195, 24.558], [8.334, 7.648, 14.984], [4.252, 4.943, 24.546], [5.469, 7.79, 15.032], [2.209, 6.767, 19.378], [6.001, 8.555, 19.454], [4.092, 8.017, 18.94], [9.502, 4.991, 22.588], [5.999, 2.464, 22.79], [7.75, 3.578, 23.071], [2.501, 7.717, 22.794], [4.306, 3.782, 20.923], [4.214, 2.406, 19.016], [2.501, 0.994, 24.184], [7.723, 1.118, 20.696], [0.751, 7.383, 24.605], [7.326, 9.23, 17.383], [7.193, 8.745, 11.673], [1.669, 4.908, 13.637], [6.123, 5.52, 17.535], [3.887, 0.02, 14.857], [2.873, 7.496, 15.895], [4.049, 9.077, 20.877], [4.583, 9.593, 17.551], [7.112, 2.275, 16.831], [5.114, 9.398, 14.279], [2.236, 2.704, 14.197], [4.911, 4.412, 13.444], [6.327, 5.346, 13.043], [0.73, 2.62, 18.841], [9.302, 5.803, 15.647], [6.116, 1.15, 18.904], [10.004, 9.452, 13.046], [4.464, 6.327, 20.269], [4.361, 6.493, 15.67], [6.469, 3.342, 15.562], [8.668, 7.865, 12.869], [5.657, 4.871, 16.002], [0.238, 3.946, 15.146], [7.045, 8.399, 15.85], [2.793, 0.2, 16.831], [3.838, 1.481, 13.261], [7.902, 4.08, 14.765], [2.332, 9.286, 18.705], [7.506, 6.299, 20.268], [0.421, 7.562, 16.965]]}, "structure_after_r2SCAN": {"cell_angstrom": [10.5, 10.5, 30.0], "elements": "O Si Si O Si Si O O O O O O O O Si Si O Si O O Si O Si O O O O O O O O O Si Si Si Si O Si O O O O O O O O O Si Si Si O O Si O Si Si Si O O Si O Si O O O O O O O O Si O O O O Hf O Hf Hf O O Hf O O Hf O O O O O O O O O Hf O O O O Hf Hf O Hf Hf Hf O O Hf O Hf O O Hf Hf Hf O Hf O Hf Hf O Hf O O O O O O O O O O O O Hf O O Hf O O Hf Hf O O O O Ho Al O O O O O Al O Al O Ho Ho O O O Al Al Ho O O Al Ho Ho O O O O", "tags": "001111010100100111101010100001111000001110011111100001000101111000001001212112212111211222221112121212211222212222211212111111122121111222211212111111111111111111111111111111", "positions_angstrom": [[3.792, 8.636, 7.781], [7.759, 6.128, 6.048], [9.71, 1.096, 9.519], [6.2, 0.418, 10.34], [10.505, 8.778, 9.062], [1.547, 10.431, 10.958], [2.529, 9.743, 5.852], [4.029, 5.149, 9.957], [0.84, 8.974, 7.656], [9.727, 7.332, 9.226], [9.82, 1.981, 8.184], [0.315, 0.647, 6.164], [0.532, 1.079, 10.458], [5.934, 2.507, 5.758], [5.158, 8.145, 8.523], [0.743, 2.526, 14.9], [8.89, 5.716, 13.041], [3.142, 1.429, 9.115], [3.869, 3.524, 11.967], [5.305, 6.587, 8.14], [0.421, 10.34, 13.632], [7.894, 6.068, 7.659], [1.12, 7.805, 15.263], [7.062, 10.428, 5.712], [6.442, 3.01, 9.811], [6.581, 5.103, 5.6], [7.075, 1.338, 7.91], [5.059, 8.904, 5.475], [7.426, 7.683, 5.639], [5.062, 8.534, 10.065], [4.836, 9.908, 12.355], [4.137, 1.755, 16.731], [7.924, 3.393, 10.407], [0.003, 4.905, 6.187], [1.467, 10.311, 6.937], [2.9, 5.617, 5.981], [6.392, 8.9, 7.78], [5.436, 4.038, 6.066], [9.527, 6.647, 19.046], [0.516, 6.848, 14.099], [8.641, 1.939, 10.328], [0.161, 3.307, 6.034], [8.515, 2.015, 5.861], [7.898, 3.543, 11.993], [1.078, 9.01, 10.303], [1.75, 10.523, 12.587], [2.77, 2.914, 9.598], [7.647, 4.687, 13.084], [6.098, 1.535, 9.177], [7.073, 1.446, 6.292], [10.377, 5.223, 7.786], [4.625, 1.343, 8.49], [3.629, 8.592, 6.146], [8.628, 4.749, 9.743], [6.535, 8.962, 6.141], [9.963, 1.967, 6.564], [4.356, 5.309, 8.405], [1.682, 4.77, 11.26], [9.2, 5.596, 5.466], [3.012, 4.108, 10.693], [3.018, 0.473, 10.463], [5.846, 9.521, 11.113], [9.433, 10.015, 9.171], [1.372, 5.433, 5.513], [4.016, 4.548, 5.394], [2.956, 5.472, 7.607], [5.168, 4.098, 7.681], [2.117, 0.875, 8.011], [0.98, 9.464, 14.94], [3.246, 7.139, 5.574], [9.157, 5.873, 8.639], [-0.052, 1.296, 14.126], [3.985, 7.278, 24.175], [7.357, 6.485, 16.98], [0.488, 10.092, 24.13], [5.742, 10.24, 20.092], [9.286, 9.177, 18.49], [0.487, 3.472, 22.64], [3.988, 8.724, 22.653], [9.01, 3.897, 18.329], [5.739, 4.887, 22.159], [2.428, 5.042, 19.972], [2.491, 3.822, 18.446], [3.518, 5.492, 13.984], [3.986, 3.471, 22.642], [2.294, 1.244, 18.499], [9.155, 1.31, 18.409], [5.739, 10.137, 22.169], [0.486, 4.838, 24.115], [7.484, 10.091, 24.13], [7.489, 4.839, 24.115], [2.237, 4.886, 22.159], [7.447, 3.661, 20.46], [6.439, 9.991, 14.797], [2.184, -0.07, 20.086], [7.484, 2.034, 24.171], [7.642, 8.999, 20.514], [7.484, 7.278, 24.174], [0.529, 8.96, 20.485], [5.736, 6.134, 23.745], [7.651, 7.912, 18.638], [3.985, 2.032, 24.173], [0.487, 8.726, 22.656], [5.705, 0.379, 16.535], [7.539, 2.379, 18.625], [2.237, 2.357, 22.358], [9.237, 7.611, 22.364], [7.487, 8.725, 22.654], [9.235, 10.138, 22.174], [5.712, 5.024, 20.143], [5.736, 7.611, 22.362], [2.236, 10.138, 22.171], [9.236, 6.132, 23.745], [9.235, 0.89, 23.754], [2.236, 6.133, 23.745], [0.474, 1.093, 20.265], [9.046, 4.991, 19.978], [0.487, 2.034, 24.17], [9.234, -0.008, 20.052], [5.736, 0.886, 23.752], [5.264, 2.783, 13.972], [0.429, 7.971, 18.595], [1.018, 1.96, 16.376], [4.513, 6.586, 17.154], [0.479, 4.156, 20.323], [5.793, 4.1, 18.304], [4.031, 0.981, 20.241], [9.236, 2.359, 22.36], [3.991, 10.09, 24.127], [8.258, 7.71, 14.712], [3.988, 4.837, 24.116], [5.312, 7.766, 14.748], [1.954, 6.702, 18.974], [5.732, 8.422, 19.116], [3.815, 7.949, 18.568], [9.237, 4.886, 22.158], [5.735, 2.358, 22.359], [7.485, 3.473, 22.641], [2.237, 7.612, 22.363], [4.053, 3.689, 20.497], [3.962, 2.353, 18.661], [2.236, 0.888, 23.753], [7.464, 1.014, 20.272], [0.487, 7.278, 24.174], [7.033, 9.207, 17.088], [7.098, 8.737, 11.678], [1.506, 4.951, 13.368], [5.893, 5.48, 17.124], [3.853, 0.042, 14.719], [2.674, 7.585, 15.543], [3.756, 8.977, 20.46], [4.313, 9.594, 17.303], [6.907, 2.174, 16.509], [4.983, 9.375, 14.03], [2.085, 2.731, 13.964], [4.761, 4.4, 13.305], [6.178, 5.286, 12.819], [0.482, 2.559, 18.501], [9.175, 5.851, 15.399], [5.832, 1.108, 18.519], [9.902, 9.562, 12.737], [4.196, 6.236, 19.878], [4.132, 6.536, 15.346], [6.329, 3.297, 15.292], [8.702, 7.866, 12.659], [5.423, 4.809, 15.606], [0.103, 4.031, 14.889], [6.902, 8.365, 15.55], [2.525, 0.184, 16.539], [3.702, 1.486, 13.076], [7.767, 4.124, 14.625], [2.032, 9.235, 18.288], [7.252, 6.203, 19.84], [0.194, 7.423, 16.558]]}, "notes_on_the_results": {"known_limit": "Where our DFT code holds a lanthanide's 4f shell in the core, it uses pslibrary's PAW files with an added f projector. That projector was set by agreement with VASP, so a repeat in VASP isn't wholly independent. "}, "run_times": ["melt and quench of 2 cells with the learned potential PET-MAD, 64 runs (174 atoms): 2,247 to 5,195 s each on 4 vCPUs (AMD EPYC, Intel Xeon).", "r²SCAN relaxation in our DFT code, 128 runs (174 atoms): 154 to 872 s each on 16 vCPUs (AMD EPYC, Intel Xeon).", "HSE06 single point in our DFT code, 4 runs (174 atoms): 819 to 1,365 s each on 16 vCPUs (AMD EPYC, Intel Xeon)."]}